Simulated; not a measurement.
{"formula": "AgCd2InSe4", "space_group": "I-42m", "property": "point defect", "of": {"defect": "Cd on In's site"}, "method": {"name": "HSE06 supercell at one k-point, with the atoms held where r²SCAN+rVV10 left them after a search in PBEsol, and corrected for its size", "program": "VASP 6.6.1, with our DFT code for the band gap and the permittivities, and pydefect 0.10.1 for the correction", "known_error": "This sort of defect wasn't checked systematically, but donors' levels deeper than 0.1 eV were 0.3 eV from measured ones on average, and anion vacancies' 0.5 eV."}, "notes": ["Charges from +1 to −1 were calculated, in a supercell of 48 atoms whose images lie 11.4 Å apart. There, at one mean-value k-point, away from Γ, VASP relaxed eight defect structures with PBEsol, and then, with r²SCAN+rVV10, the best at each charge that the defect held. A relaxation stops, often at its first step in the second functional, once it is predicted to gain under 4 meV more in the first or 8 meV in the second, and that gain is counted. One that runs out of steps may have up to 50 meV left. The size correction (after Kumagai and Oba) uses a static permittivity of 10.4 to 10.6 by axis.", "Only the nearest neighbours are listed, so longer bonds may be left out.", "The remaining notes are on the crystal's structure and ground state.", "r²SCAN+rVV10 puts Cu's and Ag's filled d levels too high, so such a compound's gap is typically 0.6 to 1.1 eV too narrow, and can close."], "caution": "Some of these results are doubtful; see the notes after them.", "structure": {"cell": {"a": 6.115, "c": 11.978}, "sites": [["Ag", "2a", 0, 0, 0], ["Cd", "4d", 0, 0.5, 0.25], ["In", "2b", 0, 0, 0.5], ["Se", "8i", 0.2468, 0.2468, 0.3769]], "relaxed_in": "r²SCAN+rVV10", "starting_structure": "a calculated one from the Alexandria database"}, "values": {"host_band_gap_eV": 1.19, "stable_charges": [0, -1], "transition_levels": [{"charges": "0/-1", "above_valence_band_eV": null, "below_conduction_band_eV": null}]}, "ground_state": {"method": "r²SCAN+rVV10", "program": "our DFT code", "energy_above_hull_meV_per_atom": 1, "magnetic_order": "none"}, "notes_on_the_results": {"notes": ["VASP then ran HSE06 on two of the defect's structures and on the perfect cell, with the atoms held. Those are the states that were stable in r²SCAN or might become so, and the hybrid hasn't tested any other charge. The valence-band top is the perfect cell's highest level, moved by r²SCAN's step from its k-point to the true top, and the gap of 1.2 eV is HSE06's by our DFT code.", "A carrier is widely spread in the hybrid. In so small a cell its exchange with itself and the size correction then make its level too deep, so that isn't settled. In our tests such acceptors came out 0.15 to 0.35 eV deeper than measured.", "As the Fermi level rises through the gap, the defect's charge goes from 0 to −1. (0/−1) isn't settled, and came out 0.18 eV above the valence-band top and 1.02 eV below the conduction-band bottom. No positive state was found to be stable in the gap.", "Counting from the valence-band top, the study from r²SCAN+rVV10's energies, in the same gap, has (0/−1) shallow, about 0.065 eV from the valence-band top by a hydrogen-like model.", "At a charge of −1, it has 4 Se at 2.63 Å, where In had 4 Se at 2.59 Å. At a charge of 0, with one unpaired electron and 43% of the atoms' spin on four Se and two Ag, it has 4 Se at 2.59 to 2.62 Å, where In had 4 Se at 2.59 Å.", "At a charge of 0 a carrier has a wide orbital, which in so small a cell gains up to 0.10 eV too much by exchange with itself, so it may be bound that much less."]}, "run_times": {"this_property": ["Our DFT code, r²SCAN single point, 2 runs (8 atoms): 6 s (75 k-points) and 12 s (200 k-points) on 4 vCPUs (Intel Xeon 6975P-C).", "Our DFT code, r²SCAN single point with band energies, 3 runs (8 atoms): from 8 s (75 k-points, bands at 4 k-points) to 14 s (5×5×5 k-mesh, bands at 70 k-points) on 4 vCPUs, summing to 31 s.", "Our DFT code, HSE06 single point (8 atoms, 75 k-points): 36 s on 16 vCPUs (AMD EPYC).", "Our DFT code, r²SCAN DFPT Γ-point phonons, permittivity and Born charges with their ground state (8 atoms, 200 k-points, further k-points of its own for the field's response): 4.3 min on 4 vCPUs (Intel Xeon 6975P-C).", "pydefect, finite-size charge corrections, 8 runs: 2 to 3 s each on 4 vCPUs, summing to 17 s.", "Its runs, timed or not, include those on the perfect crystal, and the semilocal search for the defect's structures."]}}